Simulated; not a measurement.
{"formula": "Ti4Pt2In5", "space_group": "P2/m", "property": "electric field gradients and quadrupole couplings", "method": {"name": "r²SCAN", "program": "dft", "known_error": "These runs use the DFT code's usual PAW data, as the ground state did."}, "notes": ["The gradients are for atoms at rest. Vzz is the tensor's principal value of largest size. A coupling is the size of eQVzz/h, for the isotope's tabulated quadrupole moment Q (Stone, IAEA, INDC(NDS)-0833, 2021). A site's number counts its element's sites in the structure's order.", "Spin–orbit coupling is left out, which can move the gradients at and beside Pt and In. In our tests it moved some heavy elements' by next to nothing, and Bi's in Bi₂Se₃ by over half.", "We haven't compared a gradient at Pt with measurement, so the known error doesn't cover it.", "The gradients are those of the magnetic state, whose order, uneven filling of the orbitals or slight distortion can give a site a gradient or an asymmetry that the structure's symmetry forbids. Where it makes a site's atoms differ, the largest is given. An NQR line leaves out the hyperfine field of that order, which would split it.", "The remaining notes are on the crystal's structure and ground state.", "r²SCAN can give a metal moments that are too large, or that the real one lacks, and can choose the wrong order."], "caution": "Some of these results are doubtful; see the notes after them.", "values": {"sites": {"Ti1": {"Vzz_1e21_V_per_m2": 3.8, "asymmetry": 0.8, "isotope": "49Ti", "quadrupole_coupling_size_MHz": 22.7, "highest_NQR_line_MHz": 4.54}, "Ti2": {"Vzz_1e21_V_per_m2": 5.14, "asymmetry": 0.51, "isotope": "49Ti", "quadrupole_coupling_size_MHz": 30.7, "highest_NQR_line_MHz": 6.39}, "Pt": {"Vzz_1e21_V_per_m2": -18.0, "asymmetry": 0.7, "Vzz_axis": "towards a neighbouring Pt"}, "In1": {"Vzz_1e21_V_per_m2": -16.2, "asymmetry": 0.87, "isotope": "115In", "quadrupole_coupling_size_MHz": 303, "highest_NQR_line_MHz": 47.2}, "In2": {"Vzz_1e21_V_per_m2": -10.8, "asymmetry": 0.58, "isotope": "115In", "quadrupole_coupling_size_MHz": 202, "highest_NQR_line_MHz": 32.8}, "In3": {"Vzz_1e21_V_per_m2": -10.4, "asymmetry": 0.4, "isotope": "115In", "quadrupole_coupling_size_MHz": 194, "highest_NQR_line_MHz": 31.8}}}, "structure": {"cell": {"a": 7.429, "b": 3.06, "c": 9.273, "beta": 94.44}, "sites": [["Ti", "2m", 0.2818, 0, 0.5675], ["Ti", "2m", 0.3055, 0, 0.139], ["Pt", "2n", 0.4202, 0.5, 0.362], ["In", "1b", 0, 0.5, 0], ["In", "2n", 0.0352, 0.5, 0.3307], ["In", "2n", 0.3452, 0.5, 0.8613]], "relaxed_in": "r²SCAN", "starting_structure": "a calculated one from the Alexandria database"}, "ground_state": {"method": "r²SCAN", "program": "dft", "energy_above_hull_meV_per_atom": 33, "magnetic_order": "antiferromagnetic"}, "notes_on_the_results": {"notes": ["By Löwdin's projections in the DFT code, Pt's d orbitals hold 8.93 electrons, and dxy + dx²−y² − (dxz + dyz)/2 − dz² is +0.06, with z along the axis of Vzz. These counts move charge from anions to cations, so they compare only between sites with like neighbours, and to about 0.03 electron. A positive imbalance makes Vzz more positive, but uneven p orbitals, which aren't counted, often outweigh it.", "The gradient at Pt is what is left of large parts that cancel.", "At Ti1, Ti2, In1, In2 and In3, a coarser mesh of k-points may change the gradient by up to a quarter, or by 0.04 × 10²¹ V/m² where it is small.", "Where the asymmetry is near 1, Vzz's sign and axis say little."]}, "run_times": {"this_property": ["r²SCAN single point with electric field gradients (11 atoms, 924 k-points, spin-polarised): 4.5 min on 16 vCPUs (Intel Xeon).", "r²SCAN single point with electric field gradients on a coarser k-mesh as a check (11 atoms, 400 k-points, spin-polarised): 2.3 min on 16 vCPUs (Intel Xeon).", "r²SCAN single point (11 atoms, 400 k-points, spin-polarised): 96 s on 16 vCPUs (AMD EPYC).", "Together these used 2.2 vCPU-hours."]}}